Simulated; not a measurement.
{"formula": "Re3B", "space_group": "Cmcm", "property": "relaxed structure and ground state", "method": {"name": "LDA", "program": "dft", "in_general": "The crystal is relaxed with density functional theory in a plane-wave PAW code, using LDA, the local density approximation, with spin. DFT starts from a learned potential's guess (PET-MAD or PET-OMat) where that lies near the starting structure, and from the starting structure too where the guess goes far. A few collinear magnetic orders are tried wherever a moment survives, and the relaxation keeps the starting symmetry unless such an order lowers it. All this is at 0 K, for perfectly ordered crystals, without zero-point energy, spin–orbit coupling, a Hubbard U or long-range dispersion forces.", "caveats": ["Its PAW files were made for PBE, and in tests two programs' LDA formation energies typically differed by 0.01 eV per atom, and by 0.02 in oxides.", "This is the usual orthorhombic Re₃B. A monoclinic form has been made under high pressure, of which we have no coordinates."]}, "values": {"volume_Å3_per_atom": 12.03, "density_g_per_cm3": 19.65, "formation_energy_eV_per_atom": -0.219, "band_gap_eV": 0.0, "magnetic_order": "none"}, "structure": {"cell": {"a": 2.865, "b": 9.284, "c": 7.234}, "sites": [["Re", "4c", 0, 0.0754, 0.25], ["Re", "8f", 0, 0.3669, 0.0648], ["B", "4c", 0, 0.7544, 0.25]], "relaxed_in": "LDA", "starting_structure": "a measured one from the Crystallography Open Database", "before_relaxation": {"space_group": "Cmcm", "cell": {"a": 2.89, "b": 9.313, "c": 7.258}, "sites": [["Re", "4c", 0, 0.0738, 0.25], ["Re", "8f", 0, 0.3655, 0.062], ["B", "4c", 0, 0.756, 0.25]]}}, "measured": ["Measured at an unlisted temperature: a = 2.890 Å, b = 9.313 Å and c = 7.258 Å (Acta Chemica Scandinavica, 1960; COD 1511311). The relaxed volume is 1.5% smaller. In the measured cell, the relaxed fractional coordinates put every atom within 0.03 Å of its measured place."], "notes_on_the_results": {"notes": ["Relaxed Re₃B: space group Cmcm, 8 atoms in the primitive cell, 12.03 Å³ per atom, 19.65 g/cm³", "Neighbours: Re1 has 2 B at 2.19 Å (82° apart) and 12 Re at 2.74 to 3.02 Å. Re2 has 3 B (2 at 2.22 and 1 at 2.54 Å, the nearest two 80° apart) and 11 Re at 2.64 to 3.02 Å. B has 8 Re (2 at 2.19, 4 at 2.22 and 2 at 2.54 Å).", "Formation energy: −0.219 eV per atom, from hcp Re (space group P6_3/mmc) and α-rhombohedral B (space group R-3m).", "Magnetism: no moments. No lower state came from starting with parallel spins.", "Band gap (LDA): none, so it is a metal. The density of states at the Fermi level, averaged over about 0.1 eV, is 0.55 per eV per atom."]}, "run_times": {"this_calculation": ["LDA single point, 5 runs (8 atoms): from 8 s (320 k-points, spin-polarised, light settings) to 19 s (960 k-points) on 4 vCPUs, summing to 60 s.", "LDA relaxation (8 atoms, 432 k-points, 6 steps): 17 s on 4 vCPUs (Intel Xeon).", "LDA relaxation (8 atoms, 960 k-points, 5 steps): 6 s on 16 vCPUs (AMD EPYC).", "LDA single point with band energies (8 atoms, 450 k-points, bands at 396 k-points): 17 s on 4 vCPUs (Intel Xeon).", "Together these used 7.9 vCPU-minutes."]}}